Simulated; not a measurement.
{"formula": "CaEuAu2Ge2", "space_group": "Imm2", "property": "orbital make-up of the electronic states", "method": {"name": "r²SCAN, with Löwdin's projections of the states", "program": "our DFT code", "known_error": "In our tests on 61 crystals, our DFT code and VASP agreed within 0.05 eV on a centre and 1 point on a share nine times in ten, but another choice of orbitals often changes a share by 10 to 60% of itself, and typically moves a centre by 0.1 eV, or by 0.3 for an early metal's d and 0.7 for a metal's p."}, "notes": ["Our DFT code projects the states on free atoms' orbitals, made orthogonal by Löwdin's method, and our own script averages over energy, so counts and shares are approximate.", "A shell's centre is the mean energy of the middle 80% of its filled states, over all its element's atoms, and its marks are the means around their 10% and 90% points. Its count includes its share of the bonds, so a formally empty shell has one too.", "Energies are from the Fermi level, and states are counted down to −12 eV, or −17 for Eu 5d, Ge 4s and Ge 4p. A shell may have gaps between its marks, so its centre is a mean and needn't be a level. Weight in a distant band can pull a mark far out, and the centre too.", "Densities of states are of both spins, and are converged to about 5%, except beside narrow peaks and in dips. Those at the Fermi level are averaged over about 0.1 eV, so beside a steep edge they take in its tail.", "The rest of the states lies in shells that aren't named, such as most elements' outer s, or in no orbital, as between the atoms. Most metals' empty p shells aren't projected on, so their neighbours' counts and shares take in part of that weight.", "The empty d shell of Ca is projected on for the shares, and not for the counts.", "The d shells of Ca and Eu are wide enough to take in part of the neighbours' states, so their weight in the filled states and at the Fermi level can be too high.", "These states are calculated without spin–orbit coupling, which would split Au 5d and Eu 4f.", "The remaining notes are on the crystal's structure and ground state.", "r²SCAN puts Eu's filled 4f levels too high, which narrows the gap of a compound of divalent Eu or closes it, and its volume can be 5% too small.", "r²SCAN can choose the wrong magnetic order in a metal."], "structure": {"cell": {"a": 4.556, "b": 7.245, "c": 7.874}, "sites": [["Ca", "2a", 0, 0, 0], ["Eu", "2b", 0, 0.5, 0.0671], ["Au", "4d", 0, 0.2243, 0.3688], ["Ge", "4d", 0, 0.311, 0.6986]], "relaxed_in": "r²SCAN", "starting_structure": "a calculated one, made by putting other elements into a structure from the Materials Project or the Crystallography Open Database and relaxing it with the learned potential PET-OMat"}, "values": {"filled_shells": {"Eu 5d": {"electrons_per_atom": 1.8, "centre_eV": -3.84, "lower_mark_eV": -9.0, "upper_mark_eV": -0.6}, "Eu 4f": {"electrons_per_atom": 6.9, "centre_eV": -0.43, "lower_mark_eV": -0.6, "upper_mark_eV": -0.3}, "Au 5d": {"electrons_per_atom": 9.6, "centre_eV": -5.31, "lower_mark_eV": -6.0, "upper_mark_eV": -4.0}, "Ge 4s": {"electrons_per_atom": 1.5, "centre_eV": -8.98, "lower_mark_eV": -10.7, "upper_mark_eV": -3.5}, "Ge 4p": {"electrons_per_atom": 3.2, "centre_eV": -3.25, "lower_mark_eV": -6.3, "upper_mark_eV": -1.1}}, "states_at_the_fermi_level_per_eV_per_atom": 0.35, "mean_states_per_eV_per_atom_in_ranges_from_the_fermi_level": {"−1.5 to 0 eV": 0.98, "−0.3 to 0 eV": 0.36, "0 to 0.3 eV": 0.45, "0 to 1.5 eV": 0.46}, "shares_at_the_fermi_level_percent": {"Eu 5d": 24, "Ge 4p": 20, "Eu 4f": 19, "Ca 3d": 11, "Au 5d": 5, "Ge 4s": 3, "the rest": 18}, "states_at_the_fermi_level_per_eV_per_atom_of_its_element": {"Ca 3d": 0.24, "Eu 5d": 0.51, "Eu 4f": 0.41, "Au 5d": 0.051, "Ge 4s": 0.032, "Ge 4p": 0.21}}, "ground_state": {"method": "r²SCAN", "program": "our DFT code", "energy_above_hull_meV_per_atom": 7, "magnetic_order": "ferromagnetic"}, "notes_on_the_results": {"notes": ["Within 1.5 eV of the Fermi level the density of states, per eV and atom and averaged over about 0.1 eV, is highest (4.76) at −0.45 eV. It stays above half of that from −0.53 to −0.33 eV. Within 1.5 eV of the Fermi level it is lowest (0.23) at −0.85 eV."]}, "run_times": {"this_property": ["Our DFT code, r²SCAN single point with density of states, 2 runs (6 atoms, 9×9×9 k-mesh, 17×17×17 k-mesh for the density of states, spin-polarised): 62 to 70 s each on 16 vCPUs (AMD EPYC).", "Of these, the runs added for the analysis of the shells (methods run: r²SCAN) used 19 vCPU-minutes.", "Of these, the runs added for the analysis of the Fermi level (methods run: r²SCAN) used 17 vCPU-minutes.", "A calculation may also rest on runs that weren't added for it."]}}